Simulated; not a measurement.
{"material": "amorphous Y₀.₆Si₀.₄O₁.₇ on 4H-SiC", "family": "amorphous insulators on GaN and silicon carbide", "design": {"channel": "4H-SiC", "host": "Y", "guest": "Si", "share": 0.4, "nitrogen": 0}, "what": "one cell of amorphous Y₀.₆Si₀.₄O₁.₇", "formula": "Y24O68Si16", "method": "Quenched from the melt with the learned potential PET-MAD, which also gave the vibrations, and relaxed with its cell in r²SCAN (our DFT code). The gap with vibrations is from one snapshot, so its difference from the gap at rest is noisy. A gap is at Γ. It passes over one filled level for every 20 anions, and up to as many empty ones that are spread over fewer than ten atoms. The optical permittivity is from r²SCAN in VASP.", "check_against_measurements": {"summary": "Barriers for holes were compared with 18 photoemission values from three groups, mostly of simple oxides on GaN. A change of insulator within one group's values was 0.63 eV off, against 1.03 eV for predicting no change, but among the metal oxides alone it was hardly better than predicting no change. Barriers for electrons failed the same check (1.6 eV off, no better than no change), and oxynitrides, the interface's own dipole and the other properties are unchecked.", "properties": {"barrier for holes": {"bar": "missed, with an error in a change of 0.63 eV, where 0.5 was allowed and predicting no change gives 1.03", "least_change_taken_as_resolved": "0.65 eV"}}, "failed": {"barrier for electrons": "an error in a change of 1.63 eV, against a bar of 0.50 and 1.60 for predicting no change"}}, "known_limit": "Against 12 measured cases on GaN and SiC, ten of this method's conduction edges were within about 0.8 eV, as often high as low. MgO's was about 3 eV too low, and that of an oxide of Al and Ti 1.5 eV too high. So a change in the barrier for electrons between insulators was no better than predicting none.", "caveats": ["By our own rule, a cell is partly crystallised if its cations' strongest Bragg peak is over half a perfect crystal's. Glassy ones have 0.15 to 0.4 of it, and some lie between.", "The hybrid's gaps of these glasses can miss those of real films by about 2 eV either way. Silica's is 9.9 eV against a measured 8.9 (Afanas'ev and Stesmans, 2000), and MgO's barriers on GaN are 2.3 eV for holes and 0.1 for electrons, against a measured 1.2 and 2.8 (Supardan and colleagues, 2019)."], "quench_ps": 13.8, "partly_crystallised": false, "density_g_cm3": 4.091, "optical_permittivity_zz": 3.167, "gap_ev": {"r2scan": 4.722, "hse06": 5.762, "dielectric_dependent_pbe0": 7.121, "dielectric_dependent_pbe0_with_vibrations": 6.663}, "cations": {"Si": {"anions_around": 4.0, "median_bond_angstrom": 1.628}, "Y": {"anions_around": 6.708, "median_bond_angstrom": 2.327}}, "largest_force_left_ev_angstrom": 0.048, "structure_from_learned_potential": {"lattice_angstrom": [[11.457, 0.0, 0.0], [0.0, 11.457, 0.0], [0.0, 0.0, 11.457]], "sites_fractional": [["O", 0.2504, 0.1187, 0.9773], ["O", 0.5581, 0.763, 0.429], ["O", 0.1738, 0.0945, 0.3326], ["O", 0.5168, 0.4906, 0.1688], ["O", 0.4634, 0.0252, 0.0692], ["O", 0.7265, 0.6888, 0.0431], ["Y", 0.6145, 0.102, 0.6689], ["Y", 0.8432, 0.112, 0.951], ["Y", 0.4003, 0.6438, 0.6988], ["O", 0.015, 0.9585, 0.9426], ["Y", 0.9075, 0.7779, 0.0147], ["O", 0.5045, 0.807, 0.1361], ["O", 0.9925, 0.6491, 0.666], ["Y", 0.6897, 0.8617, 0.1497], ["Y", 0.3676, 0.3115, 0.7347], ["O", 0.6111, 0.3149, 0.2859], ["Si", 0.4424, 0.9257, 0.1688], ["Y", 0.235, 0.2697, 0.2691], ["O", 0.9586, 0.0961, 0.7779], ["O", 0.4048, 0.6074, 0.5082], ["Si", 0.0644, 0.0118, 0.3626], ["Si", 0.7511, 0.5512, 0.0238], ["Y", 0.6555, 0.9354, 0.4551], ["O", 0.7395, 0.4638, 0.1456], ["O", 0.7655, 0.0763, 0.5405], ["O", 0.9739, 0.0316, 0.2521], ["Si", 0.9627, 0.7451, 0.7662], ["O", 0.1788, 0.0025, 0.779], ["O", 0.6618, 0.4927, 0.929], ["O", 0.1408, 0.2826, 0.097], ["Si", 0.6103, 0.2019, 0.9049], ["O", 0.72, 0.2254, 0.8149], ["O", 0.8899, 0.5368, 0.9978], ["O", 0.7909, 0.7852, 0.4626], ["Y", 0.9367, 0.7496, 0.3583], ["O", 0.3112, 0.8549, 0.986], ["Si", 0.2585, 0.2569, 0.0169], ["O", 0.9432, 0.2772, 0.9254], ["O", 0.1348, 0.6175, 0.3548], ["Si", 0.8556, 0.114, 0.254], ["O", 0.9896, 0.0414, 0.4803], ["O", 0.9254, 0.5462, 0.3465], ["O", 0.568, 0.0726, 0.857], ["Y", 0.8982, 0.4027, 0.4806], ["Y", 0.9466, 0.3629, 0.0821], ["Si", 0.3871, 0.5286, 0.2189], ["Si", 0.0375, 0.9833, 0.8014], ["O", 0.1835, 0.2211, 0.7052], ["O", 0.8303, 0.7487, 0.8123], ["O", 0.6021, 0.6433, 0.6861], ["Y", 0.2238, 0.7594, 0.2616], ["O", 0.5219, 0.0849, 0.4996], ["Y", 0.643, 0.7907, 0.8002], ["Y", 0.4538, 0.486, 0.9623], ["O", 0.9193, 0.2434, 0.5854], ["O", 0.0943, 0.3916, 0.3555], ["O", 0.3385, 0.3426, 0.5439], ["O", 0.3112, 0.5539, 0.1035], ["O", 0.8681, 0.2017, 0.3726], ["O", 0.0795, 0.4796, 0.8159], ["O", 0.6335, 0.9096, 0.6538], ["O", 0.237, 0.0385, 0.5555], ["Y", 0.5282, 0.1701, 0.1814], ["Si", 0.8856, 0.1347, 0.5039], ["O", 0.3952, 0.1877, 0.3291], ["O", 0.0931, 0.8732, 0.3584], ["O", 0.3651, 0.2678, 0.1132], ["O", 0.3343, 0.8162, 0.4228], ["O", 0.2169, 0.5814, 0.6516], ["Y", 0.1393, 0.5867, 0.9813], ["O", 0.3747, 0.1124, 0.7257], ["Si", 0.0553, 0.5153, 0.2946], ["Y", 0.3528, 0.0167, 0.4108], ["O", 0.8698, 0.1924, 0.1387], ["O", 0.2925, 0.6474, 0.8798], ["Y", 0.391, 0.0101, 0.887], ["O", 0.6524, 0.5234, 0.361], ["O", 0.7755, 0.9287, 0.9979], ["O", 0.108, 0.7724, 0.1077], ["O", 0.4522, 0.4809, 0.7681], ["Y", 0.2394, 0.4845, 0.4843], ["O", 0.7412, 0.0325, 0.2677], ["O", 0.5166, 0.9795, 0.2806], ["Si", 0.4288, 0.713, 0.417], ["O", 0.3042, 0.9297, 0.2093], ["Y", 0.1644, 0.9537, 0.0632], ["O", 0.0638, 0.5101, 0.1555], ["O", 0.5104, 0.299, 0.8896], ["O", 0.041, 0.7154, 0.8809], ["O", 0.3377, 0.4363, 0.3127], ["O", 0.5568, 0.2921, 0.6404], ["Y", 0.4977, 0.283, 0.4581], ["Si", 0.0859, 0.5428, 0.6903], ["Y", 0.685, 0.6356, 0.5127], ["Si", 0.6361, 0.4488, 0.2449], ["O", 0.5007, 0.679, 0.937], ["Si", 0.2386, 0.0924, 0.681], ["O", 0.767, 0.4723, 0.5909], ["O", 0.3955, 0.6536, 0.2884], ["O", 0.8599, 0.7945, 0.2027], ["O", 0.9999, 0.8739, 0.72], ["O", 0.0519, 0.4425, 0.5935], ["Y", 0.0146, 0.2876, 0.7522], ["Si", 0.382, 0.7523, 0.9173], ["O", 0.4253, 0.8268, 0.7989], ["Y", 0.6468, 0.4312, 0.741], ["O", 0.6608, 0.1871, 0.0346], ["O", 0.2808, 0.3557, 0.9173]]}, "structure_after_r2scan": {"lattice_angstrom": [[10.911, -0.001, 0.484], [-0.001, 11.483, -0.023], [0.484, -0.023, 11.916]], "sites_fractional": [["O", 0.2549, 0.1274, 0.9706], ["O", 0.5845, 0.7791, 0.3942], ["O", 0.1776, 0.1051, 0.3648], ["O", 0.5273, 0.4801, 0.1583], ["O", 0.4737, 0.0353, 0.0468], ["O", 0.7658, 0.6559, 0.0477], ["Y", 0.5905, 0.1168, 0.6615], ["Y", 0.8226, 0.0783, 0.9678], ["Y", 0.388, 0.6541, 0.6948], ["O", 0.0085, 0.9541, 0.9512], ["Y", 0.9107, 0.7866, 0.0509], ["O", 0.4684, 0.8158, 0.1513], ["O", 0.9652, 0.6339, 0.699], ["Y", 0.6668, 0.8502, 0.2061], ["Y", 0.3502, 0.3291, 0.7258], ["O", 0.6242, 0.3106, 0.2788], ["Si", 0.4356, 0.9516, 0.1519], ["Y", 0.2337, 0.267, 0.2746], ["O", 0.941, 0.0664, 0.7825], ["O", 0.4243, 0.6389, 0.5056], ["Si", 0.0757, 0.0054, 0.3688], ["Si", 0.7705, 0.5238, 0.0083], ["Y", 0.6937, 0.921, 0.4909], ["O", 0.7549, 0.4431, 0.1325], ["O", 0.7645, 0.0873, 0.5613], ["O", 0.9985, 0.0339, 0.2546], ["Si", 0.9546, 0.7356, 0.7947], ["O", 0.185, 0.0066, 0.7886], ["O", 0.6645, 0.4945, 0.9226], ["O", 0.1282, 0.2488, 0.1188], ["Si", 0.6259, 0.2313, 0.8868], ["O", 0.7393, 0.2721, 0.7941], ["O", 0.9048, 0.4684, 0.9657], ["O", 0.8096, 0.7661, 0.4866], ["Y", 0.9552, 0.7451, 0.354], ["O", 0.3013, 0.8641, 0.9911], ["Si", 0.2501, 0.2572, 0.0259], ["O", 0.9547, 0.225, 0.9465], ["O", 0.1412, 0.6213, 0.3156], ["Si", 0.8587, 0.0945, 0.2744], ["O", 0.9773, 0.0217, 0.4789], ["O", 0.9206, 0.5456, 0.3408], ["O", 0.5941, 0.0958, 0.8491], ["Y", 0.912, 0.3954, 0.4676], ["Y", 0.9334, 0.3248, 0.0925], ["Si", 0.3953, 0.5279, 0.2175], ["Si", 0.0399, 0.9699, 0.8136], ["O", 0.1714, 0.2185, 0.7085], ["O", 0.8177, 0.7785, 0.8311], ["O", 0.603, 0.6434, 0.6747], ["Y", 0.2542, 0.7698, 0.2238], ["O", 0.5233, 0.097, 0.493], ["Y", 0.6317, 0.7845, 0.7894], ["Y", 0.4519, 0.5015, 0.9592], ["O", 0.9417, 0.242, 0.5785], ["O", 0.0915, 0.3954, 0.3402], ["O", 0.3365, 0.3709, 0.5412], ["O", 0.3207, 0.5676, 0.1141], ["O", 0.8744, 0.1932, 0.3797], ["O", 0.0806, 0.4486, 0.7784], ["O", 0.6142, 0.9172, 0.6623], ["O", 0.254, 0.0348, 0.5686], ["Y", 0.5327, 0.187, 0.1648], ["Si", 0.8921, 0.1351, 0.5089], ["O", 0.4032, 0.1987, 0.3255], ["O", 0.1117, 0.8711, 0.3607], ["O", 0.3621, 0.2733, 0.1088], ["O", 0.3485, 0.8304, 0.3922], ["O", 0.2091, 0.5988, 0.6437], ["Y", 0.1128, 0.5315, 0.9522], ["O", 0.3804, 0.126, 0.7294], ["Si", 0.0549, 0.5144, 0.2741], ["Y", 0.3647, 0.0265, 0.4097], ["O", 0.8397, 0.1596, 0.1588], ["O", 0.279, 0.6443, 0.8918], ["Y", 0.3958, 0.0164, 0.8839], ["O", 0.6435, 0.5235, 0.343], ["O", 0.767, 0.9257, 0.0607], ["O", 0.0907, 0.8112, 0.1348], ["O", 0.4371, 0.4938, 0.7702], ["Y", 0.247, 0.5111, 0.4688], ["O", 0.7604, 0.9983, 0.319], ["O", 0.5226, 0.0062, 0.246], ["Si", 0.4451, 0.7279, 0.3998], ["O", 0.2914, 0.9686, 0.1984], ["Y", 0.1409, 0.9873, 0.0819], ["O", 0.0521, 0.4927, 0.1407], ["O", 0.5079, 0.3142, 0.8756], ["O", 0.0161, 0.6882, 0.9055], ["O", 0.3406, 0.4339, 0.3079], ["O", 0.5448, 0.3046, 0.6331], ["Y", 0.5028, 0.2889, 0.4505], ["Si", 0.0753, 0.5392, 0.6753], ["Y", 0.6821, 0.6219, 0.4952], ["Si", 0.644, 0.4431, 0.2343], ["O", 0.4964, 0.6969, 0.9354], ["Si", 0.242, 0.0947, 0.6873], ["O", 0.7574, 0.4643, 0.5662], ["O", 0.4117, 0.6445, 0.2936], ["O", 0.8403, 0.7741, 0.2299], ["O", 0.0325, 0.848, 0.7463], ["O", 0.0546, 0.4746, 0.5573], ["Y", 0.9765, 0.2621, 0.769], ["Si", 0.3634, 0.7572, 0.9173], ["O", 0.4078, 0.8246, 0.7961], ["Y", 0.642, 0.4393, 0.7284], ["O", 0.6709, 0.2177, 0.0122], ["O", 0.2504, 0.3688, 0.9407]]}, "run_times": ["r²SCAN and HSE06 on the channel's crystal in our DFT code (8 atoms): 8 s on 16 vCPUs (Intel Xeon).", "melt, quench and vibrations of the glass with PET-MAD, 6 runs (108 atoms): 786 to 2,354 s each on 4 vCPUs (AMD EPYC, Intel Xeon).", "r²SCAN relaxation of the glass in our DFT code, 6 runs (108 atoms): 112 to 362 s each on 16 vCPUs (AMD EPYC, Intel Xeon).", "levels of the glass in our DFT code, once with HSE06 and twice with dielectric-dependent PBE0, 6 runs (108 atoms): 221 to 355 s each on 16 vCPUs (AMD EPYC, Intel Xeon).", "melt and quench of the insulator on the channel with PET-MAD, 10 runs (280 atoms): 1,145 to 2,139 s each on 16 vCPUs (AMD EPYC, Intel Xeon).", "r²SCAN relaxation of the stack in our DFT code, 10 runs (376 atoms): 181 to 586 s each on 16 vCPUs (AMD EPYC, Intel Xeon)."]}